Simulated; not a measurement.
{"material": "amorphous Zr₀.₇La₀.₃O₁.₈₅ on Si", "family": "amorphous insulators on silicon, germanium and other cubic channels", "design": {"channel": "Si", "host": "Zr", "guest": "La", "share": 0.3, "nitrogen": 0}, "what": "band alignment of amorphous Zr₀.₇La₀.₃O₁.₈₅ and Si(001), as the mean of 10 stacks", "method": "A stack is periodic, with two abrupt interfaces on Si(001), and has no native oxide, interlayer, hydrogen or fixed charge. The insulator has just enough extra anions to take the electrons of the faces' cut bonds. The insulator was melted and quenched between the faces by the learned potential PET-MAD, with every mass set to 25 u, under restraints that keep the channel whole, its back bonds free of anions, the anions apart and the film unpolarised. Then r²SCAN relaxed it for up to about eight steps at one k-point, with the channel's inner planes held, and lined up the two sides by the potentials at their atoms. The insulator's edges are medians over 6 cells of the glass alone, which PET-MAD quenched and r²SCAN relaxed. They are from PBE0 with 1/ε∞ of exact exchange, in one snapshot of PET-MAD's zero-point and 300 K vibrations. The channel's edges are HSE06's at r²SCAN's lattice, with the valence edge raised as spin–orbit coupling raises r²SCAN's. The code is our DFT code, but for the channel's lattice and spin–orbit shift and the glass's ε∞, which are VASP's. The optical permittivity is from r²SCAN in VASP.", "check_against_measurements": {"summary": "This method failed its check, against internal photoemission from one group on 12 channels and photoemission from seven groups on silicon. Between channels, a change in the insulator's conduction edge over the channel's valence edge was 0.68 eV off (root mean square), where 0.5 was allowed and predicting no change gives 0.70. A change of insulator was 0.69 eV off for electrons, against 0.64, and 0.87 for holes, against 0.92. Without silica, both were about twice as far off as predicting no change. Against internal photoemission, the conduction edges of insulators other than silica lay 0.5 eV too low on silicon, on average, and 0.5 eV too high on germanium. Barriers for holes were 0.7 eV too high on average, and Al₂O₃'s and HfO₂'s on silicon 0.9 to 2.3 eV too high. Nine of the alloy channels weren't compared, SiGe among them. The channel's gap, which the barrier for electrons subtracts, is unchecked, as are the density, the permittivity and the bonds.", "properties": {}}, "caveats": ["The potential feels no long-range field, and it sets where the ions near the interface end up, and so the interface's dipole. Melting eight pairs again in r²SCAN moved their mean barriers by up to 0.7 eV, and the standard errors leave that out.", "A stack has a gap if r²SCAN gives it over 0.3 eV at its one k-point. The others are averaged in, and the mean is unsound if they are the majority.", "By our own rule, a cell is partly crystallised if its cations' strongest Bragg peak is over half a perfect crystal's. Glassy ones have 0.15 to 0.4 of it, and some lie between.", "The hybrid's gaps of these glasses can miss those of real films by about 2 eV either way. Silica's is 9.9 eV against a measured 8.9 (Afanas'ev and Stesmans, 2000)."], "why_null": "On silicon, melts by this potential put the conduction edges of Al₂O₃, AlN and ZrO₂ 0.9 to 1.7 eV below those from internal photoemission, so such melts' barriers are left null where the cations are mostly Al or mostly Zr.", "against_photoemission": "This very pair wasn't compared. In the check's ZrO₂ on Si, the insulator's conduction edge over the channel's valence edge is 0.57 eV below the median of 3 series of measurements (whose values span 1.0 eV), and the barrier for holes is 0.30 eV above the median of 3 series of measurements (whose values span 0.6 eV). This design may miss by another amount.", "percent_of_stacks_with_a_gap": 80.0, "channel_gap_ev": 1.117, "values": {"electron_barrier_ev": null, "hole_barrier_ev": null, "insulator_gap_ev": 5.725, "density_g_cm3": 5.411, "optical_permittivity": 4.27}, "standard_errors_of_sampling": {"electron_barrier_ev": null, "hole_barrier_ev": null, "insulator_gap_ev": 0.12, "density_g_cm3": 0.083, "optical_permittivity": 0.081}, "standard_deviation_between_stacks_ev": 0.589, "with_the_glass_edges_from": {"r2scan": {"electron_barrier_ev": null, "hole_barrier_ev": null}, "hse06": {"electron_barrier_ev": null, "hole_barrier_ev": null}, "dielectric_dependent_pbe0_at_rest": {"electron_barrier_ev": null, "hole_barrier_ev": null}}, "partly_crystallised_but_counted_with_the_rest": {"stacks": "1 of 10", "cells_of_the_glass": "0 of 6"}, "definitions": "The barrier for holes is the channel's valence edge less the insulator's, and that for electrons is the insulator's conduction edge less the channel's. By our own rule, the glass's valence edge passes over one filled level for every 20 anions, which in oxides usually puts it 0.2 to 0.7 eV under the highest, and with nitrogen can put it further. Its conduction edge passes over up to as many empty levels that are spread over fewer than ten atoms.", "run_times": ["r²SCAN and HSE06 on the channel's crystal in our DFT code (8 atoms): 26 s on 16 vCPUs (Intel Xeon).", "melt, quench and vibrations of the glass with PET-MAD, 6 runs (97 atoms): 1,274 to 2,112 s each on 4 vCPUs (AMD EPYC, Intel Xeon).", "r²SCAN relaxation of the glass in our DFT code, 6 runs (97 atoms): 145 to 419 s each on 16 vCPUs (AMD EPYC).", "levels of the glass in our DFT code, once with HSE06 and twice with dielectric-dependent PBE0, 6 runs (97 atoms): 240 to 477 s each on 16 vCPUs (AMD EPYC, Intel Xeon).", "melt and quench of the insulator on the channel with PET-MAD, 10 runs (218 atoms): 539 to 1,096 s each on 16 vCPUs (AMD EPYC, Intel Xeon).", "r²SCAN relaxation of the stack in our DFT code, 10 runs (218 atoms): 180 to 417 s each on 16 vCPUs (AMD EPYC, Intel Xeon)."]}